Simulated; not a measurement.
{"formula": "ZrFe4Pt", "space_group": "F-43m", "property": "plasma frequency and Fermi velocity", "method": {"name": "r²SCAN", "program": "The DFT code and BoltzTraP2 26.3.1", "known_error": "In our tests on 28 metals, its plasma frequencies missed the measured ones by 13% in the median and were mostly too high, most of all in the magnets Fe and FeSn, at 1.7 and 2.6 times the measured."}, "notes": ["BoltzTraP2 interpolated the bands from 104 irreducible k-points. The sums over the Fermi surface are at 300 K, without spin–orbit coupling. The plasma frequency is Drude's, unscreened. All electrons are taken to have one mean free path λ, which isn't calculated. Correlations that make electrons heavier are left out.", "These are the figures of the magnetic order that is given, and can change much with that order.", "The remaining notes are on the crystal's structure and ground state.", "r²SCAN puts the magnetic metals Cr, Fe and Co too low in energy beside many of their compounds, so one that has been made can seem unstable, most of all where that element is among its competing phases.", "r²SCAN can give a metal moments that are too large, or that the real one lacks, and can choose the wrong order."], "structure": {"cell": {"a": 6.919}, "sites": [["Zr", "4a", 0, 0, 0], ["Fe", "16e", 0.6246, 0.6246, 0.6246], ["Pt", "4c", 0.25, 0.25, 0.25]], "relaxed_in": "r²SCAN", "starting_structure": "a calculated one from the Alexandria database"}, "values": {"plasma_frequency_eV": 2.98, "rms_fermi_velocity_1e5_m_per_s": 2.11, "resistivity_times_mean_free_path_1e-16_ohm_m2": 16.8, "spin_polarisation_of_current_percent": 50}, "ground_state": {"method": "r²SCAN", "program": "dft", "energy_above_hull_meV_per_atom": 116, "magnetic_order": "ferromagnetic"}, "notes_on_the_results": {"notes": ["The mean plasma frequency is 2.59 eV for the majority spin and 1.49 eV for the minority spin, which add in squares. In these sums the two spins have 0.18 and 0.87 states per eV and atom, with root-mean-square velocities of 4.39 and 1.16 × 10⁵ m/s. With one relaxation time, the current's spin polarisation is 50%, in favour of the majority spin."]}, "run_times": {"this_property": ["r²SCAN single point with band energies, 2 runs (6 atoms, 10×10×10 k-mesh, spin-polarised): 29 s (bands at 45 k-points) and 39 s (bands at 104 k-points) on 4 vCPUs (Intel Xeon).", "r²SCAN single point with band energies (6 atoms, 10×10×10 k-mesh, bands at 320 k-points, spin-polarised): 22 s on 16 vCPUs (AMD EPYC).", "BoltzTraP2, band interpolation and Boltzmann transport, 2 runs (6 atoms, 9 bands): 8 s (104 irreducible k-points) and 9 s (45 irreducible k-points) on 4 vCPUs (AMD EPYC).", "Together these used 12 vCPU-minutes."]}}